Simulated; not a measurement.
{"formula": "AuCl3", "space_group": "P2_1/c", "property": "orbital make-up of the electronic states", "method": {"name": "r²SCAN+rVV10, with Löwdin's projections of the states", "program": "our DFT code", "known_error": "In our tests on 61 crystals, our DFT code and VASP agreed within 0.05 eV on a centre and 1 point on a share nine times in ten, but another choice of orbitals often changes a share by 10 to 60% of itself, and typically moves a centre by 0.1 eV, or by 0.3 for an early metal's d and 0.7 for a metal's p."}, "notes": ["Our DFT code projects the states on free atoms' orbitals, made orthogonal by Löwdin's method, and our own script averages over energy, so counts and shares are approximate.", "A shell's centre is the mean energy of the middle 80% of its filled states, over all its element's atoms, and its marks are the means around their 10% and 90% points. Its count includes its share of the bonds, so a formally empty shell has one too.", "Energies are from the valence-band top, and states are counted down to −12 eV, or −17 for Cl 3p. A shell may have gaps between its marks, so its centre is a mean and needn't be a level. Weight in a distant band can pull a mark far out, and the centre too.", "The shares of the highest filled and the lowest empty state are means over any states that are degenerate with them. Those within 0.3 eV can differ, since a flatter band nearby can outweigh that state.", "The rest of the states lies in shells that aren't named, such as most elements' outer s, or in no orbital, as between the atoms. Most metals' empty p shells aren't projected on, so their neighbours' counts and shares take in part of that weight.", "These states are calculated without spin–orbit coupling, which would split Au 5d."], "caution": "The crystal's structure or ground state is in some doubt; see the notes after the results.", "values": {"filled_shells": {"Au 5d": {"electrons_per_atom": 9.0, "centre_eV": -3.78, "lower_mark_eV": -5.9, "upper_mark_eV": -1.2}, "Cl 3p": {"electrons_per_atom": 5.3, "centre_eV": -2.01, "lower_mark_eV": -5.3, "upper_mark_eV": -0.3}}, "shares_within_0.3_eV_of_the_valence_band_top_percent": {"Cl 3p": 88, "Au 5d": 11, "the rest": 1}, "shares_within_0.3_eV_of_the_conduction_band_bottom_percent": {"Cl 3p": 62, "Au 5d": 33, "the rest": 5}, "shares_of_the_highest_filled_state_percent": {"Cl 3p": 84, "Au 5d": 15}, "shares_of_the_lowest_empty_state_percent": {"Cl 3p": 60, "Au 5d": 35, "the rest": 5}}, "structure": {"cell": {"a": 6.447, "b": 10.945, "c": 6.273, "beta": 112.12}, "sites": [["Au", "4e", 0.0301, 0.0881, 0.239], ["Cl", "4e", 0.2112, 0.661, 0.1058], ["Cl", "4e", 0.2645, 0.0042, 0.0661], ["Cl", "4e", 0.3222, 0.1709, 0.53]], "relaxed_in": "r²SCAN+rVV10", "starting_structure": "a measured one from the Crystallography Open Database"}, "ground_state": {"method": "r²SCAN+rVV10", "program": "our DFT code", "energy_above_hull_meV_per_atom": 0, "magnetic_order": "none"}, "notes_on_the_results": {"notes": ["The remaining notes are on the crystal's structure and ground state.", "In our tests on crystals of molecules, so narrow a gap in r²SCAN+rVV10 was typically 25 to 40% narrower than HSE06's."]}, "run_times": {"this_property": ["Our DFT code, r²SCAN+rVV10 single point with density of states (16 atoms, 75 k-points, 500-point k-mesh for the density of states): 42 s on 16 vCPUs (AMD EPYC)."]}}